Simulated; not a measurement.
{"formula": "Mg2CdZnSe4", "space_group": "I-42m", "property": "point defect", "of": {"defect": "F on Se's site"}, "method": {"name": "r²SCAN+rVV10 supercell at one k-point, searched from several starting structures in PBEsol, corrected for its size, and set against HSE06's band edges", "program": "VASP 6.6.1, with our DFT code for the band edges and the permittivity, and pydefect 0.10.1 for the correction", "known_error": "Twenty donors' levels were 0.15 eV from measured ones on average, but the seven deeper than 0.1 eV were 0.4 off and the worst 1.4; formation energies were 0.5 eV off for Schottky and Frenkel pairs, nearly all in halides, and a like calculation of neutral oxygen vacancies was 0.8 eV off."}, "notes": ["Charges from +1 to −1 were calculated, in a supercell of 48 atoms whose images lie 11.0 Å apart. There, at one mean-value k-point, away from Γ, VASP relaxed twelve defect structures with PBEsol, and then, with r²SCAN+rVV10, the best at each charge that the defect held. A relaxation stops, often at its first step in the second functional, once it is predicted to gain under 4 meV more in the first or 8 meV in the second, and that gain is counted. One that runs out of steps may have up to 50 meV left. The size correction (after Kumagai and Oba) uses a static permittivity of 7.9 to 8.1 by axis.", "The remaining notes are on the crystal's structure and ground state.", "The gap in r²SCAN+rVV10 is typically 20 to 30% too narrow, by our tests."], "caution": "Some of these results are doubtful; see the notes after them.", "structure": {"cell": {"a": 5.918, "c": 11.706}, "sites": [["Mg", "4d", 0, 0.5, 0.25], ["Cd", "2a", 0, 0, 0], ["Zn", "2b", 0, 0, 0.5], ["Se", "8i", 0.2359, 0.2359, 0.3755]], "relaxed_in": "r²SCAN+rVV10", "starting_structure": "a calculated one from the Alexandria database"}, "values": {"host_band_gap_eV": 2.71, "stable_charges": [1, -1], "transition_levels": [{"charges": "+1/-1", "above_valence_band_eV": 2.15, "below_conduction_band_eV": 0.56}], "formation_energy_with_fermi_level_at_valence_band_top_eV": {"+1": -0.17, "0": 2.29, "-1": 4.13}, "formation_energy_with_fermi_level_in_mid_gap_eV": 1.18, "growth_for_these_energies": {"favours_the_defect": "most", "chemical_potentials_from_elements_at_0_K_eV": {"F": -5.06, "Se": -1.45}, "in_equilibrium_with": ["the phases into which the crystal would decompose, in its place", "elemental Cd", "solid CdSe from the Materials Project", "solid MgSe from the Materials Project", "solid MgF₂ from the Materials Project"]}, "capture_of_a_carrier": {"charge_before": -1, "captures": "hole", "zero_phonon_line_eV": 1.84, "relaxation_energy_eV": 0.83, "mean_phonon_energy_meV": 19, "huang_rhys_factor": null, "classical_barrier_to_nonradiative_capture_eV": 0.31, "emission_peak_if_radiative_eV": 1.01, "emission_width_at_300_K_eV": 0.5}}, "ground_state": {"method": "r²SCAN+rVV10", "program": "our DFT code", "energy_above_hull_meV_per_atom": 20, "magnetic_order": "none"}, "notes_on_the_results": {"notes": ["Aligned by the mean electrostatic potential, HSE06's valence-band top lies 0.32 eV below r²SCAN+rVV10's, and its conduction-band bottom 0.17 eV above r²SCAN+rVV10's, whose gap is 2.23 eV with the supercell's settings. Unless it is said below, a deep level stays put while those edges move, so its depth changes by that edge's shift.", "The level (+1/−1) takes more than one electron at once (negative U), and there the charge 0 lies 0.31 eV higher.", "At a charge of +1, it has 2 Mg at 1.91 Å, where Se had 1 Zn at 2.45 Å, 2 Mg at 2.56 Å and 1 Cd at 2.65 Å (of which 1 Cd is now 3.82 Å away and 1 Zn is now 3.65 Å away), and lies 0.8 Å off the site. At a charge of −1, it has 2 Mg at 1.89 Å, where Se had 1 Zn at 2.45 Å, 2 Mg at 2.56 Å and 1 Cd at 2.65 Å (of which 1 Cd is now 3.18 Å away and 1 Zn is now 3.28 Å away), and lies 1.5 Å off the site, and one Cd atom has moved 0.9 Å towards the defect's site.", "These energies put the crystal 20 meV per atom above its competing phases of other formulas, which is within the functional's error, so it is taken as level with them, which narrows the chemical potentials' range or fixes them.", "At a charge of −1 the defect can capture a hole from the valence-band top, which frees 1.84 eV. The atoms then move, by 13.3 amu^½ Å in mass-weighted distance, and give 0.83 eV to phonons, so the emission peaks at 1.01 eV. Of that relaxation, 0.11 eV is the correction for the cell's size, mostly for the ions' polarisation beyond it. The motion and its forces are only those within the cell. By the forces that set off that motion, the phonons' mean energy is 19 meV, and so the Huang–Rhys factor is 44. That makes the band 0.29 eV wide at half its height in the cold, and 0.50 eV at 300 K. The two states' parabolas cross 0.31 eV up, which is the classical barrier to capture without light. Any error in HSE06's gap passes into these energies. This capture is at the level (0/−1), 1.84 eV above the valence-band top and 0.87 eV below the conduction-band bottom. That isn't among the levels above, since the state at a charge of 0 misses being stable by 0.31 eV where it comes nearest. In that state, with one unpaired electron and 45% of the atoms' spin on one Cd, it has 2 Mg at 1.90 Å, where Se had 1 Zn at 2.45 Å, 2 Mg at 2.56 Å and 1 Cd at 2.65 Å (of which 1 Cd is now 3.19 Å away and 1 Zn is now 3.54 Å away), and lies 1.0 Å off the site. Stiff modes rule the phonons' mean energy, and far softer ones the atoms' motion, so that Huang–Rhys factor can't be trusted. In our tests in GaN, this method's emission peaks were 0.15 to 0.9 eV too low.", "F₂ is taken as no richer than at 1000 K and 1 bar, and all else is at 0 K. With the Fermi level less than 0.17 eV above the valence-band top its energy is below zero, so it would form until it had pushed the Fermi level back.", "Only the nearest neighbours are listed, so longer bonds may be left out. HSE06 often makes so wide a gap too narrow, by a few tenths of an eV or, in the widest, by over 2 eV, so levels may lie further from one edge or both than is given, and one just inside the true gap may be missed. The edges' error also passes into the formation energies of charged states, and of those with a shallow or localised carrier."]}, "run_times": {"this_property": ["Our DFT code, r²SCAN single point, 2 runs (8 atoms): 6 s (75 k-points) and 11 s (200 k-points) on 4 vCPUs.", "Our DFT code, r²SCAN single point with band energies, 3 runs (8 atoms): from 5 s (75 k-points, bands at 3 k-points) to 17 s (75 k-points, bands at 49 k-points) on 4 vCPUs, summing to 30 s.", "Our DFT code, HSE06 single point (8 atoms, 75 k-points): 55 s on 16 vCPUs (AMD EPYC).", "Our DFT code, r²SCAN DFPT Γ-point phonons, permittivity and Born charges with their ground state (8 atoms, 75 k-points, further k-points of its own for the field's response): 23 s on 16 vCPUs (AMD EPYC).", "pydefect, finite-size charge corrections, 16 runs: 2 to 4 s each on 4 vCPUs (AMD EPYC), summing to 48 s.", "Its runs, timed or not, include those on the perfect crystal, and any on an element, but not those behind its hull of competing phases."]}}